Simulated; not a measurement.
{"formula": "Mn2FeF6", "space_group": "P4_2/mnm", "property": "magnetic ordering temperature, exchange couplings and magnons", "method": {"name": "r²SCAN+U (U = 1.7 eV on Mn and 2.5 eV on Fe) fit to collinear orders' energies, with a classical Monte Carlo", "program": "The DFT code and UppASD 6.0.2", "known_error": "On oxides and fluorides with a U it was mostly too low, and came within a quarter of the measured ordering temperature for 7 of 9 in our first test but only 1 of 11 in a second, where it gave 0.1 to 2 times the measured one, and it was far too high for a ferromagnetic iodide."}, "notes": ["The couplings are from the energies of collinear orders, with the relaxed crystal held. 23 runs were made, in cells of up to 36 atoms. The k-meshes have 24 to 75 points.", "The magnons are from linear spin-wave theory without anisotropy.", "The Curie–Weiss temperature is much rougher than an ordering temperature, and can have the wrong sign where couplings compete.", "A coupling's neighbours are the number of such pairs that an atom of its first site has, on average.", "With a U the couplings and magnons may still be too strong. Classical spins order too low, which can hide that in the temperature.", "The remaining notes are on the crystal's structure and ground state.", "In our tests on five chlorides and bromides, the gap in r²SCAN with a U was up to 1.5 eV too narrow. We have tested no fluoride, whose gap may be several eV too narrow.", "r²SCAN+U can choose the wrong magnetic order, or give one to a crystal that really has none."], "values": {"neel_temperature_K": 61, "mean_field_temperature_K": 81, "curie_weiss_temperature_K": -75, "model_keeps_the_order": true, "magnon_bandwidth_meV": 11, "fastest_magnon_speed_km_per_s": 3.0, "slowest_magnon_speed_km_per_s": 2.1, "mean_spins_with_what_they_induce_μB": {"Mn": 5.0, "Fe": 4.0}, "chief_couplings": [{"pair": "Mn–Fe", "distance_Å": 3.31, "neighbours": 1, "spins": "parallel", "J_meV": 0.38}, {"pair": "Mn–Fe", "distance_Å": 3.8, "neighbours": 2, "spins": "opposed", "J_meV": -3.33}, {"pair": "Mn–Fe", "distance_Å": 3.8, "neighbours": 2, "spins": "opposed", "J_meV": -2.02}, {"pair": "Mn–Fe", "distance_Å": 5.86, "neighbours": 4, "spins": "parallel", "J_meV": -0.04}, {"pair": "Mn–Fe", "distance_Å": 6.64, "neighbours": 1, "spins": "parallel", "J_meV": -0.04}, {"pair": "Mn–Mn", "distance_Å": 3.32, "neighbours": 1, "spins": "parallel", "J_meV": 0.89}, {"pair": "Mn–Mn", "distance_Å": 3.79, "neighbours": 4, "spins": "opposed", "J_meV": -2.38}, {"pair": "Mn–Mn", "distance_Å": 5.86, "neighbours": 4, "spins": "parallel", "J_meV": -0.03}, {"pair": "Mn–Mn", "distance_Å": 6.03, "neighbours": 8, "spins": "opposed", "J_meV": 0.03}, {"pair": "Mn–Mn", "distance_Å": 6.63, "neighbours": 1, "spins": "parallel", "J_meV": -0.04}, {"pair": "Mn–Mn", "distance_Å": 6.83, "neighbours": 2, "spins": "parallel", "J_meV": -0.07}, {"pair": "Fe–Fe", "distance_Å": 4.83, "neighbours": 4, "spins": "parallel", "J_meV": -0.03}, {"pair": "Fe–Fe", "distance_Å": 6.03, "neighbours": 8, "spins": "opposed", "J_meV": 0.02}, {"pair": "Fe–Fe", "distance_Å": 6.83, "neighbours": 2, "spins": "parallel", "J_meV": -0.1}]}, "structure": {"cell": {"a": 4.828, "c": 9.951}, "sites": [["Mn", "4e", 0, 0, 0.3331], ["Fe", "2a", 0, 0, 0], ["F", "4f", 0.2975, 0.2975, 0], ["F", "8j", 0.3058, 0.3058, 0.3345]], "relaxed_in": "r²SCAN+U (U = 1.7 eV on Mn and 2.5 eV on Fe)", "starting_structure": "a calculated one from the Alexandria database"}, "ground_state": {"method": "r²SCAN+U", "program": "dft", "energy_above_hull_meV_per_atom": 2, "magnetic_order": "antiferromagnetic"}, "notes_on_the_results": {"notes": ["They are fitted to E = −Σ J e·e over pairs of unit vectors, so a positive J favours parallel spins. There are 16 couplings, out to 6.8 Å, which take in those of longer bonds. Of the couplings, 1 is too small to tell from none, and taken as none. The fit misses the energies by 0.01 meV per spin, where those energies span 20 meV per spin.", "All of one atom's couplings add up to: Mn +20.7, Fe +21.2 meV. In such a sum each counts as positive where it favours this order. In the model, parallel spins lie 20 meV per spin above this order, with the structure held.", "In the model this order is stable against every small turn, so no spiral, canting or other order lies lower.", "With the same couplings, quantum spins that all had one S would have mean-field and Curie–Weiss temperatures (S + 1)/S times as large as these classical ones. But the model's moments differ in size, and if the real spins do too, no such factor holds."]}, "run_times": {"this_property": ["r²SCAN+U single point, 10 runs (spin-polarised): from 14 s (18 atoms, 75 k-points) to 46 s (36 atoms, 32 k-points) on 4 vCPUs (AMD EPYC), summing to 5.4 min.", "r²SCAN+U single point, 13 runs (36 atoms, spin-polarised): from 13 s (24 k-points) to 34 s (36 k-points) on 16 vCPUs (AMD EPYC), summing to 4.2 min.", "UppASD, classical Heisenberg Monte Carlo temperature scan with the model's ground state and spin waves (6 spins and 94 couplings per cell, supercells of some thousands of spins): 26 s on 16 vCPUs (AMD EPYC).", "Together these used 96 vCPU-minutes."]}}